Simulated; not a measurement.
{"formula": "NaNiInCl6", "space_group": "P-31c", "property": "electric field gradients and quadrupole couplings", "method": {"name": "r²SCAN+U (U = 2.4 eV on Ni)", "program": "our DFT code", "known_error": "In our tests on 74 crystals, none a known magnet or with a U, 83 quadrupole couplings lay typically 10% from the measured ones, but small ones can be far off, and in four salts with nearly degenerate d orbitals Fe's Mössbauer splittings were mostly 1.6 to 3 times too large."}, "notes": ["The gradients are for atoms at rest. Vzz is the tensor's principal value of largest size. A coupling is the size of eQVzz/h, for the isotope's tabulated quadrupole moment Q (Stone, IAEA, INDC(NDS)-0833, 2021).", "Spin–orbit coupling is left out, which can move the gradients at and beside In. In our tests it moved some heavy elements' by next to nothing, and Bi's in Bi₂Se₃ by over half.", "The gradient at Ni is less sure than the known error says. In our repeats of gradients over 0.3 × 10²¹ V/m² that passed our other checks, our DFT code's and VASP's sizes differed by over a quarter at 17 of 48 sites of Ni and 12 of 44 of Ir, against 4% of all others.", "The gradients are those of the magnetic state, whose order, uneven filling of the orbitals or slight distortion can give a site a gradient or an asymmetry that the structure's symmetry forbids. Where it makes a site's atoms differ, the largest is given. An NQR line leaves out the hyperfine field of that order, which would split it.", "The remaining notes are on the crystal's structure and ground state.", "In our tests on five chlorides and bromides, the gap in r²SCAN with a U was up to 1.5 eV too narrow.", "r²SCAN+U can choose the wrong magnetic order, or give one to a crystal that really has none."], "caution": "The crystal's structure or ground state is in some doubt; see the notes after the results.", "values": {"sites": {"Na": {"Vzz_1e21_V_per_m2": -0.21, "asymmetry": 0.0, "isotope": "23Na", "quadrupole_coupling_size_MHz": 0.517, "highest_NQR_line_MHz": 0.258}, "Ni": {"Vzz_1e21_V_per_m2": 0.12, "asymmetry": 0.0, "isotope": "61Ni", "quadrupole_coupling_size_MHz": 0.469, "highest_NQR_line_MHz": 0.234}, "In": {"Vzz_1e21_V_per_m2": 1.53, "asymmetry": 0.0, "isotope": "115In", "quadrupole_coupling_size_MHz": 28.6, "highest_NQR_line_MHz": 4.76}, "Cl": {"Vzz_1e21_V_per_m2": -11.6, "asymmetry": 0.51, "Vzz_axis": "at 88° to its shortest bond (to Ni)", "isotope": "35Cl", "quadrupole_coupling_size_MHz": 22.9, "highest_NQR_line_MHz": 12.0}}}, "structure": {"cell": {"a": 6.356, "c": 12.302}, "sites": [["Na", "2b", 0, 0, 0], ["Ni", "2c", "1/3", "2/3", 0.25], ["In", "2d", "2/3", "1/3", 0.25], ["Cl", "12i", 0.0128, 0.3655, 0.1362]], "relaxed_in": "r²SCAN+U (U = 2.4 eV on Ni)", "starting_structure": "a calculated one from the Alexandria database"}, "ground_state": {"method": "r²SCAN+U", "program": "our DFT code", "energy_above_hull_meV_per_atom": 3, "magnetic_order": "ferromagnetic", "kind_of_order_is_decided_in_this_method": false}, "notes_on_the_results": {"notes": ["By Löwdin's projections, Cl's p orbital along the axis of Vzz holds 1.96 electrons, and the two across it 1.78 each on average. These counts move charge from anions to cations, so they compare only between sites with like neighbours, and to about 0.03 electron. In our tests an imbalance of under 0.2 electron followed the gradient poorly.", "The remaining notes are on the crystal's structure and ground state.", "The magnetic order is undecided, since the lowest states are too close to rank with confidence."]}, "run_times": {"this_property": ["Our DFT code, r²SCAN+U single point with electric field gradients (18 atoms, 108 k-points, spin-polarised): 12 s on 16 vCPUs (AMD EPYC).", "Our DFT code, r²SCAN+U single point (18 atoms, 108 k-points, spin-polarised): 32 s on 16 vCPUs (Intel Xeon).", "Together these used 12 vCPU-minutes."]}}